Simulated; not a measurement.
{"formula": "CaCu2P2", "space_group": "I4/mmm", "property": "Seebeck coefficient against doping and temperature", "of": {"carriers": "electrons"}, "method": {"name": "Boltzmann equation at a constant relaxation time, on HSE06's bands with spin–orbit coupling, as our own script fitted them to its levels and r²SCAN's", "program": "The DFT code and BoltzTraP2 26.3.1", "known_error": "In our tests on five undoped semimetals at 300 K, it had the wrong sign in two, and missed the measured coefficients by 8 to 79 μV/K, while it gave another, Fe₂VAl, a false gap of about 1 eV. In later tests with the DFT code on ScAs and WSi₂, whose bands overlap by over 1 eV, it had the right signs, and missed their small coefficients by up to 7 μV/K. Our only test on a doped crystal whose bands overlap by over 0.1 eV in r²SCAN was Cu₃SbSe₄, which is really a semiconductor, and there it missed measured coefficients by up to 370 μV/K."}, "notes": ["Each mass is that of one parabolic band with as many electrons and the same conductivity or Seebeck coefficient. Those are of the electrons alone, and count the undoped crystal's own among them.", "The values without an axis are for grains of all orientations side by side.", "While one sign of carrier conducts, the coefficient depends on how the relaxation time changes with energy, and not on its length. The second set of values has scattering in proportion to the density of states, which in doped crystals missed measurements by more, nearly always falling short, and sometimes had the wrong sign. Among undoped semimetals it had the measured sign in CoSi, NbP, NbAs, TaAs and ScAs, but on r²SCAN's bands not in Fe₂VAl.", "Doping only moves the Fermi level in the static crystal's bands, which is crude at 10²¹ per cm³. Phonon drag and polarons are left out, and whether the crystal can be so doped or so heated isn't calculated."], "caution": "Some of these results are doubtful; see the notes after them.", "values": {"seebeck_coefficient_microvolt_per_K": null}, "structure": {"cell": {"a": 4.002, "c": 9.691}, "sites": [["Ca", "2a", 0, 0, 0], ["Cu", "4d", 0, 0.5, 0.25], ["P", "4e", 0, 0, 0.3812]], "relaxed_in": "r²SCAN", "starting_structure": "a calculated one from the Materials Project"}, "ground_state": {"method": "r²SCAN", "program": "dft", "energy_above_hull_meV_per_atom": 20, "magnetic_order": "none"}, "notes_on_the_results": {"notes": ["The fit to HSE06's levels misses by more than our check allows. So the figures are only a guide, and aren't counted as this crystal's values.", "The bands are r²SCAN's, corrected by a fit to HSE06's own levels at 100 k-points. Near the edges the fit misses a point that is left out of it by about 59 meV, on average.", "The bands have an overlap of 0.57 eV, against an overlap of 0.79 eV in r²SCAN with spin–orbit coupling. A narrow gap or an overlap can change much with the method, and these results with it.", "Within 0.3 eV of their bottom, the conduction bands have minima at a point near k = (0, 0, 0.6) (2 valleys) and at the zone-boundary point k = (0.5, 0.5, 0.5) (2 valleys, 0.02 eV higher). Here k is in the reciprocal axes of the conventional cell. Near the valence band's top the fit misses one of HSE06's own levels by 99 meV. Near the conduction band's bottom the fit misses one of HSE06's own levels by 42 meV, so a valley there may be only the fit's, and the electrons' masses and coefficients may be well off. Valleys with a barrier of under 15 meV between them count as one.", "BoltzTraP2 interpolated the bands from 809 k-points that symmetry leaves distinct, and misses further points in and around the overlap by about 4 meV.", "If the real crystal has a gap, even HSE06 may leave it too narrow or closed, since the structure was relaxed without one, which can move the bonds that set it.", "The undoped crystal's own electrons and holes change the coefficient by 10 μV/K or more up to 10²¹ per cm³ at 300 K, up to 10²¹ at 600 K and up to 10²¹ at 900 K, and the second set's often at heavier doping and lower temperature too. Those values hang on the overlap, and on giving electrons and holes the same relaxation time.", "The undoped values hang on the overlap, and the coefficient above all on the assumption that electrons and holes have the same relaxation time. At 300, 600 and 900 K the two sets disagree even in its sign, so the bands alone don't settle it.", "The highest power factor is sought among the dopings of 10¹⁷ to 10²¹ per cm³ that give the coefficient the carriers' own sign, and leave the Fermi level within 0.5 eV of the overlap. At 300, 600 and 900 K it is still rising at one of those limits. At 300, 600 and 900 K its coefficient is under 100 μV/K in size, so the carriers' own conduction of heat would leave a poor thermoelectric."]}, "run_times": {"this_property": ["r²SCAN+SOC single point with band energies, 9 runs (5 atoms, 600 k-points): from 10 s (bands at 32 k-points) to 17 s (bands at 128 k-points) on 16 vCPUs (AMD EPYC), summing to 2.1 min.", "r²SCAN+SOC single point with band energies, 2 runs (5 atoms, 600 k-points): 15 s (bands at 8 k-points) and 16 s (bands at 12 k-points) on 4 vCPUs (AMD EPYC).", "Gaussian-process model of a hybrid's correction to the bands, 5 runs: 3 to 4 s each on 4 vCPUs (AMD EPYC), summing to 17 s.", "HSE06+SOC single point with band energies, 4 runs (5 atoms, 75 k-points, light settings): from 3.8 min to 9.2 min (both of those: bands at 20 k-points) on 16 vCPUs, summing to 22 min.", "BoltzTraP2, band interpolation and Boltzmann transport (5 atoms, 5 bands, 809 irreducible k-points): 58 s on 4 vCPUs (AMD EPYC).", "BoltzTraP2, band interpolation and search for valleys (5 atoms, 5 bands, 809 irreducible k-points): 51 s on 4 vCPUs (AMD EPYC).", "Together these used 6.7 vCPU-hours."]}}